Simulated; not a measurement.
{"formula": "Pd5CuGa6", "space_group": "Cmmm", "property": "relaxed structure and formation energy", "method": {"name": "r²SCAN", "program": "dft", "known_error": "On alloys and other crystals with few anions or none in our tests, it missed measured formation enthalpies by 0.05 eV per atom and volumes by 1.5% on average. Its competing phases and elements may have used any of our builds. Put on one zero, their energies agreed within 0.13 meV per atom in nine of ten, but about one magnetic run in fifty ended in another state."}, "notes": ["A learned potential took the relaxation's first steps, and DFT finished it. No distortion of lower symmetry was looked for, except any that an order of spins or orbitals brings, so the crystal may be unstable against one.", "The hull is built from a list of measured and predicted phases of these elements, in the same method. Most of those were relaxed by a learned potential and then loosely by DFT, which in a few left the potential's cell as it was.", "In our tests the cohesive energies of 22 transition metals missed by 0.4 eV per atom on average, and a compound carries its elements' errors in proportion.", "The states at the Fermi level are averaged over about 0.1 eV.", "A label such as Pd1 counts that element's sites, in the structure's order.", "The formation energy is relative to fcc Pd (ferromagnetic in r²SCAN, unlike the real metal; the moments lower that metal by about 10 meV per Pd atom), fcc Cu and α-Ga.", "Our list of phases has no other structure of this formula, so none was compared."], "structure": {"cell": {"a": 4.294, "b": 12.93, "c": 6.217}, "sites": [["Pd", "2a", 0, 0, 0], ["Pd", "4i", 0, 0.3323, 0], ["Pd", "4j", 0, 0.3331, 0.5], ["Cu", "2d", 0, 0, 0.5], ["Ga", "4l", 0, 0.5, 0.2549], ["Ga", "8n", 0, 0.1647, 0.252]], "relaxed_in": "r²SCAN", "before_relaxation": {"source": "a calculated one from the Alexandria database", "space_group": "C2/m", "cell": {"a": 4.36, "b": 13.182, "c": 6.252, "beta": 90.68}, "sites": [["Pd", "2a", 0, 0, 0], ["Pd", "4g", 0, 0.333, 0], ["Pd", "4h", 0, 0.334, 0.5], ["Cu", "2c", 0, 0, 0.5], ["Ga", "4i", 0.4989, 0, 0.7466], ["Ga", "8j", 0.0001, 0.1657, 0.7491]]}}, "values": {"formation_energy_eV_per_atom": -0.47, "energy_above_hull_meV_per_atom": 96, "cohesive_energy_eV_per_atom": 3.92, "band_gap_eV": 0.0, "states_at_fermi_level_per_eV_per_atom": 0.26, "unenhanced_sommerfeld_coefficient_mJ_per_K2_per_mol_of_atoms": 0.62, "density_g_per_cm3": 9.76, "volume_Å3_per_atom": 14.38, "magnetic_order": "none", "dimensions_of_bonding": 3, "is_polar": false, "nearest_neighbours_Å": {"Cu–Ga": 2.63, "Pd–Ga": 2.64}, "neighbours": {"Pd1": "8 Ga (4 at 2.64 and 4 at 2.67 Å), 4 Pd at 3.05 Å and 2 Cu at 3.11 Å", "Pd2": "8 Ga (4 at 2.66, 2 at 2.67 and 2 at 2.69 Å) and 6 Pd (2 at 3.02, 2 at 3.05 and 2 at 3.11 Å)", "Pd3": "8 Ga (6 at 2.64 and 2 at 2.67 Å), 4 Pd (2 at 3.04 and 2 at 3.11 Å) and 2 Cu at 3.04 Å", "Cu": "8 Ga at 2.63 Å and 6 Pd (4 at 3.04 and 2 at 3.11 Å)", "Ga1": "2 Cu at 2.63 Å, 6 Pd (2 at 2.64, 2 at 2.67 and 2 at 2.69 Å) and 5 Ga (4 at 3.02 and 1 at 3.05 Å)", "Ga2": "1 Cu at 2.63 Å, 7 Pd (3 at 2.64, 2 at 2.66 and 2 at 2.67 Å) and 6 Ga (2 at 3.02, 3 at 3.08 and 1 at 3.13 Å)"}, "lowest_mixture_of_other_formulas": [{"formula": "PdGa", "space_group": "P2_13", "share_of_atoms": 0.833, "formation_energy_eV_per_atom": -0.656, "structure_is_from": "the Materials Project"}, {"formula": "CuGa", "space_group": "C2/m", "share_of_atoms": 0.167, "formation_energy_eV_per_atom": -0.116, "structure_is_from": "our own calculations"}], "energy_above_that_mixture_meV_per_atom": 96}, "notes_on_the_results": {"notes": ["The crystal's relaxation began in space group C2/m with 12 atoms in the primitive cell, and ended within 0.03 Å of the higher symmetry of space group Cmmm.", "No lower state came from starting with parallel spins."]}, "run_times": {"relaxation_and_ground_state": ["The learned potential PET-MAD, first guess at the structure, which DFT may not use (12 atoms): 9 s on 4 vCPUs (AMD EPYC).", "r²SCAN single point, 4 runs (12 atoms): from 16 s (192 k-points, light settings) to 30 s (192 k-points, spin-polarised, light settings) on 4 vCPUs (Intel Xeon), summing to 1.7 min.", "r²SCAN single point (12 atoms, 540 k-points): 14 s on 16 vCPUs (Intel Xeon).", "r²SCAN relaxation, 2 runs (12 atoms): 16 s (540 k-points, 6 steps) and 20 s (216 k-points, 7 steps) on 16 vCPUs (Intel Xeon).", "r²SCAN single point with band energies (12 atoms, 270 k-points, bands at 238 k-points): 22 s on 16 vCPUs (Intel Xeon).", "Together these used 26 vCPU-minutes."]}}